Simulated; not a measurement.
{"formula": "C11H13ClN2O2", "space_group": "P2_1", "property": "point defect", "of": {"defect": "O vacancy", "site": ["O", "2a", 0.4101, 0.9544, 0.1467]}, "method": {"name": "HSE06 supercell at one k-point, with the atoms held where r²SCAN+rVV10 left them after a search in PBEsol, and corrected for its size", "program": "VASP 6.6.1, with our DFT code for the band gap and the permittivities, and pydefect 0.10.1 for the correction", "known_error": "Seven anion vacancies' levels were 0.5 eV from measured ones on average."}, "notes": ["Only the nearest neighbours are listed, so longer bonds may be left out.", "The remaining notes are on the crystal's structure and ground state.", "In a crystal of molecules, the gap in r²SCAN+rVV10 was typically 35 to 45% narrower than by G₀W₀ in our tests."], "caution": "Some of these results are doubtful; see the notes after them.", "values": {"host_band_gap_eV": 4.17, "stable_charges": [0], "transition_levels": []}, "structure": {"cell": {"a": 7.394, "b": 5.247, "c": 14.329, "beta": 99.12}, "sites": [["C", "2a", 0.0016, 0, 0.3384], ["C", "2a", 0.0213, 0.7832, 0.3986], ["C", "2a", 0.1562, 0.1463, 0.3293], ["C", "2a", 0.188, 0.5172, 0.7023], ["C", "2a", 0.1899, 0.7095, 0.4492], ["C", "2a", 0.2738, 0.3148, 0.6666], ["C", "2a", 0.2721, 0.7167, 0.7703], ["C", "2a", 0.3089, 0.6305, 0.8737], ["C", "2a", 0.3237, 0.0728, 0.3791], ["C", "2a", 0.3408, 0.8577, 0.4383], ["C", "2a", 0.4406, 0.4081, 0.89], ["H", "2a", 0.0415, 0.7051, 0.8927], ["H", "2a", 0.079, 0.3917, 0.8775], ["H", "2a", 0.1545, 0.532, 0.9799], ["H", "2a", 0.1463, 0.312, 0.2837], ["H", "2a", 0.1787, 0.0233, 0.5677], ["H", "2a", 0.1825, 0.8834, 0.7663], ["H", "2a", 0.2031, 0.5415, 0.4938], ["H", "2a", 0.323, 0.8082, 0.1365], ["H", "2a", 0.3692, 0.7897, 0.917], ["H", "2a", 0.4035, 0.7816, 0.7535], ["H", "2a", 0.4163, 0.2605, 0.6793], ["H", "2a", 0.4451, 0.1823, 0.372], ["H", "2a", 0.4746, 0.8054, 0.4758], ["O", "2a", 0.4092, 0.2148, 0.9313], ["O", "2a", 0.4101, 0.9544, 0.1467], ["N", "2a", 0.1361, 0.5588, 0.9072], ["N", "2a", 0.1487, 0.1752, 0.6062], ["Cl", "2a", 0.111, 0.5607, 0.1247]], "relaxed_in": "r²SCAN+rVV10", "starting_structure": "a measured one from the Crystallography Open Database"}, "ground_state": {"method": "r²SCAN+rVV10", "program": "our DFT code", "energy_above_hull_meV_per_atom": 155, "magnetic_order": "none"}, "notes_on_the_results": {"notes": ["Charges from +2 to −2 were calculated, in a supercell of 116 atoms whose images lie 9.1 Å apart. There, at one mean-value k-point, away from Γ, VASP relaxed nine defect structures with PBEsol, and then, with r²SCAN+rVV10, the best at each charge that the defect held. A relaxation stops, often at its first step in the second functional, once it is predicted to gain under 4 meV more in the first or 8 meV in the second, and that gain is counted. One that runs out of steps may have up to 50 meV left. The size correction (after Kumagai and Oba) uses a static permittivity of 3.5 to 4.1 by axis. Of two sites it is on the one that is lowest at a charge of 0, by 1.93 eV in PBEsol. Its other charges were started only there, and on another site its levels may differ.", "VASP then ran HSE06 on two of the defect's structures and on the perfect cell, with the atoms held. Those are the states that were stable in r²SCAN or might become so, and the hybrid hasn't tested any other charge. The valence-band top is the perfect cell's highest level, moved by r²SCAN's step from its k-point to the true top, and the gap of 4.2 eV is HSE06's by our DFT code.", "The defect is neutral at every Fermi level, with no level found in the gap. No positive state was found to be stable in the gap. No negative state was found to be stable in the gap (though the crossing (0/−1) lies only 0.08 eV inside the conduction band).", "Counting from the valence-band top, the study from r²SCAN+rVV10's energies, in the same gap, has (0/−1) at 3.89 eV.", "At a charge of 0, one H atom nearby moves 1.1 Å, into the empty site, and then has 1 C at 1.11 Å.", "At a charge of −1, HSE06 leaves a force of 0.8 eV/Å, net of any in the perfect cell, on an atom of a localised state that misses being stable by 0.08 eV, so that state might gain up to some tenths of an eV by relaxing.", "HSE06 often makes so wide a gap too narrow, by a few tenths of an eV or, in the widest, by over 2 eV, so levels may lie further from one edge or both than is given, and one just inside the true gap may be missed."]}, "run_times": {"this_property": ["Our DFT code, r²SCAN single point, 2 runs (58 atoms): 9 s (18 k-points) and 27 s (80 k-points) on 16 vCPUs (Intel Xeon).", "Our DFT code, r²SCAN single point with band energies, 4 runs (58 atoms): from 13 s (18 k-points, bands at 12 k-points) to 22 s (18 k-points, bands at 55 k-points) on 16 vCPUs, summing to 71 s.", "Our DFT code, HSE06 single point with band energies (58 atoms, 12 k-points, bands at 3 k-points): 3.3 min on 16 vCPUs (Intel Xeon).", "Our DFT code, r²SCAN DFPT Γ-point phonons, permittivity and Born charges with their ground state (58 atoms, 18 k-points, further k-points of its own for the field's response): 6.6 min on 16 vCPUs (Intel Xeon).", "pydefect, finite-size charge corrections, 10 runs: 2 to 4 s each on 4 vCPUs (AMD EPYC), summing to 25 s.", "Its runs, timed or not, include those on the perfect crystal, and the semilocal search for the defect's structures."]}}